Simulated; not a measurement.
{"formula": "FeAl2O4", "space_group": "Fd-3m", "property": "relaxed structure and ground state", "method": {"name": "vdW-DF3-opt2", "program": "VASP 6.6.1", "in_general": "The crystal is relaxed with density functional theory in VASP, a plane-wave PAW code, using vdW-DF3-opt2, a nonlocal van der Waals functional, with spin. DFT starts from a learned potential's guess (PET-MAD or PET-OMat) where that lies near the starting structure, and from the starting structure too where the guess goes far. A few collinear magnetic orders are tried wherever a moment survives, and the relaxation keeps the starting symmetry unless such an order lowers it. All this is at 0 K, for perfectly ordered crystals, without zero-point energy, spin–orbit coupling or a Hubbard U. VASP gives the energies, forces and stresses, and our own optimiser moves the atoms and the cell, with the stress corrected for the finite cutoff.", "caveats": ["This functional's exchange is a GGA's, which makes a magnetic insulator's gap far too narrow, or closes it. In our test rev-vdW-DF2 gave NiCl₂ 1.0 eV, where HSE06 gave 4.2.", "The ground state's runs didn't search the filling of the open d or f shell, so a state of lower energy, perhaps with a gap, may have been missed."]}, "notes": ["This functional's exchange is a GGA's, which makes a magnetic insulator's gap far too narrow, or closes it. In our test rev-vdW-DF2 gave NiCl₂ 1.0 eV, where HSE06 gave 4.2."], "values": {"volume_Å3_per_atom": 9.7, "density_g_per_cm3": 4.25, "formation_energy_eV_per_atom": -2.598, "band_gap_eV": 0.0, "magnetic_order": "antiferromagnetic", "net_spin_moment_μB_per_formula_unit": 0.0, "largest_atomic_spin_moment_μB": 3.13}, "structure": {"origin_choice": 2, "cell": {"a": 8.16}, "sites": [["Fe", "8a", 0.125, 0.125, 0.125], ["Al", "16d", 0.5, 0.5, 0.5], ["O", "32e", 0.2649, 0.2649, 0.2649]], "relaxed_in": "vdW-DF3-opt2", "starting_structure": "a calculated one from the Materials Project", "before_relaxation": {"space_group": "Fd-3m", "origin_choice": 2, "cell": {"a": 8.127}, "sites": [["Fe", "8a", 0.125, 0.125, 0.125], ["Al", "16d", 0.5, 0.5, 0.5], ["O", "32e", 0.2652, 0.2652, 0.2652]]}}, "notes_on_the_results": {"notes": ["Relaxed FeAl₂O₄: space group Fd-3m, 14 atoms in the primitive cell, 9.70 Å³ per atom, 4.25 g/cm³", "Neighbours: Fe has 4 O at 1.98 Å [FeO₄ tetrahedron]. Al has 6 O at 1.93 Å [AlO₆ octahedron, angles 83 to 97°]. O has 3 Al at 1.93 Å and 1 Fe at 1.98 Å. The shortest Al–Al distance is 2.89 Å, Fe–Al 3.38 Å and Fe–Fe 3.53 Å.", "Formation energy: −2.598 eV per atom, from ferromagnetic bcc Fe (space group Im-3m), fcc Al (space group Fm-3m) and O₂ molecules.", "Magnetism: antiferromagnetic, with no net moment. Spins are opposed in all of the Fe–Fe pairs at 3.53 Å. The spins form alternating (100) layers, 2.0 Å apart. The moments within atomic spheres, whose radii are about 0.4 of each atom's shortest bond and so grow with it, are Fe ±3.13, O ±0.07 μB.", "This is the lowest state found from 14 collinear starts. On the structure relaxed from parallel spins, rougher runs with fewer k-points give the states these energies in meV per Fe, by the share of Fe–Fe pairs that are opposed: this order (all at 3.53 Å), −36; 3/4 at 3.53 Å, −19.6; half at 3.53 Å, −1.3; parallel, 0. With the full k-points, and relaxed only where that promised a gain, this state lies 36 meV per Fe below parallel spins. Relaxing this order promised next to no gain, so its structure is the one to which the parallel start relaxed. The list leaves out further states, from +0.3 up.", "The Fe ions lie on a symmetry axis with their d level partly filled. Uniform strains that split it led to no clearly lower state, but no run started from a Jahn–Teller distortion that alternates from ion to ion. So vdW-DF3-opt2 could have missed a gap that needs such a distortion, or an order of the orbitals or charges.", "Band gap (vdW-DF3-opt2): none, so it is a metal. The density of states at the Fermi level, averaged over about 0.1 eV, is 1.16 per eV per atom."]}, "run_times": {"this_calculation": ["VASP, vdW-DF3-opt2 single point, 21 runs (14 atoms): from 27 s (5×5×5 k-mesh, light settings) to 2.0 min (7×7×7 k-mesh, spin-polarised) on 16 vCPUs, summing to 23 min.", "VASP, vdW-DF3-opt2 single point, 3 runs (28 atoms, 64 k-points, spin-polarised, light settings): 65 s to 10 min each on 32 vCPUs, summing to 13 min.", "The learned potential PET-OMat, finite-difference Hessian to precondition DFT's relaxation (14 atoms): 13 s on 4 vCPUs (Intel Xeon).", "VASP, vdW-DF3-opt2 relaxation (14 atoms, 5×5×5 k-mesh, spin-polarised, 3 steps): 2.6 min on 16 vCPUs (AMD EPYC).", "VASP, vdW-DF3-opt2 single point with band energies (14 atoms, 7×7×7 k-mesh, bands at 47 k-points, spin-polarised): 3.2 min on 16 vCPUs (AMD EPYC).", "Together these used 14 vCPU-hours."]}}